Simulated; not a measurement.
{"formula": "Y4NiSeS2", "space_group": "P2/m", "property": "relaxed structure and formation energy", "method": {"name": "r²SCAN", "program": "dft", "known_error": "On compounds other than oxides and halides in our tests, it missed measured formation enthalpies by 0.06 eV per atom and volumes by 1.6% on average. Its competing phases and elements may have used any of our builds. Put on one zero, their energies agreed within 0.13 meV per atom in nine of ten, but about one magnetic run in fifty ended in another state."}, "notes": ["A learned potential took the relaxation's first steps, and DFT finished it. No distortion of lower symmetry was looked for, except any that an order of spins or orbitals brings, so the crystal may be unstable against one.", "The hull is built from a list of measured and predicted phases of these elements, in the same method. Most of those were relaxed by a learned potential and then loosely by DFT, which in a few left the potential's cell as it was.", "In our tests the cohesive energies of 22 transition metals missed by 0.4 eV per atom on average, and a compound carries its elements' errors in proportion.", "The states at the Fermi level are averaged over about 0.1 eV.", "A label such as Y1 counts that element's sites, in the structure's order.", "Our list of phases has no other structure of this formula, so none was compared."], "values": {"formation_energy_eV_per_atom": -1.703, "energy_above_hull_meV_per_atom": 60, "cohesive_energy_eV_per_atom": 5.4, "band_gap_eV": 0.0, "states_at_fermi_level_per_eV_per_atom": 0.53, "unenhanced_sommerfeld_coefficient_mJ_per_K2_per_mol_of_atoms": 1.26, "density_g_per_cm3": 5.21, "volume_Å3_per_atom": 22.22, "magnetic_order": "none", "dimensions_of_bonding": 3, "is_polar": false, "nearest_neighbours_Å": {"Y–Ni": 2.72, "Y–S": 2.75, "Y–Se": 2.86}, "neighbours": {"Y1": "3 S (2 at 2.75 and 1 at 2.88 Å), 1 Ni at 2.77 Å and 2 Se at 2.86 Å", "Y2": "2 Ni at 2.72 Å, 3 S (1 at 2.79 and 2 at 2.89 Å) and 1 Se at 2.87 Å", "Ni": "6 Y (4 at 2.72 and 2 at 2.77 Å) [octahedron]", "Se": "6 Y (4 at 2.86 and 2 at 2.87 Å)", "S1": "6 Y (4 at 2.75 and 2 at 2.79 Å)", "S2": "6 Y (2 at 2.88 and 4 at 2.89 Å)"}, "shortest_distances_of_other_pairs_Å": {"Y–Y": 3.81, "Ni–Ni": 3.89}, "lowest_mixture_of_other_formulas": [{"formula": "Y6NiSe3S2", "space_group": "C2/m", "share_of_atoms": 0.5, "formation_energy_eV_per_atom": -1.872, "structure_is_from": "Alexandria"}, {"formula": "Y6NiS5", "space_group": "C2/m", "share_of_atoms": 0.4, "formation_energy_eV_per_atom": -1.974, "structure_is_from": "Alexandria"}, {"formula": "YNi", "space_group": "Pnma", "share_of_atoms": 0.1, "formation_energy_eV_per_atom": -0.374, "structure_is_from": "the Materials Project"}], "energy_above_that_mixture_meV_per_atom": 60}, "structure": {"cell": {"a": 6.933, "b": 3.888, "c": 6.97, "beta": 108.88}, "sites": [["Y", "2m", 0.2538, 0, 0.7637], ["Y", "2n", 0.2392, 0.5, 0.232], ["Ni", "1a", 0, 0, 0], ["Se", "1f", 0, 0.5, 0.5], ["S", "1e", 0.5, 0.5, 0], ["S", "1g", 0.5, 0, 0.5]], "relaxed_in": "r²SCAN", "before_relaxation": {"source": "a calculated one from the Alexandria database", "space_group": "P2/m", "cell": {"a": 6.943, "b": 3.906, "c": 6.964, "beta": 108.76}, "sites": [["Y", "2m", 0.2561, 0, 0.763], ["Y", "2n", 0.244, 0.5, 0.236], ["Ni", "1a", 0, 0, 0], ["Se", "1f", 0, 0.5, 0.5], ["S", "1e", 0.5, 0.5, 0], ["S", "1g", 0.5, 0, 0.5]]}}, "notes_on_the_results": {"notes": ["Through its 2 Se and 3 S, Y1 shares edges with 8 Y, and corners with 9 Y (Y–S/Se–Y 87 to 180°). Through its 1 Se and 3 S, Y2 shares edges with 5 Y, and corners with 10 Y (Y–S/Se–Y 85 to 180°). That count leaves out Ni.", "The formation energy is relative to hcp Y (ferromagnetic in r²SCAN, unlike the real metal; the moments lower that metal by about 40 meV per Y atom), ferromagnetic fcc Ni, trigonal Se and orthorhombic S₈.", "No lower state came from starting with parallel or opposed spins."]}, "run_times": {"relaxation_and_ground_state": ["The learned potential PET-OMat, first guess at the structure, which DFT may not use (8 atoms): 9 s on 4 vCPUs (AMD EPYC).", "r²SCAN single point, 3 runs (8 atoms): from 11 s (225 k-points, light settings) to 14 s (54 k-points, spin-polarised) on 4 vCPUs (AMD EPYC), summing to 36 s.", "r²SCAN single point, 9 runs: from 6 s (8 atoms, 490 k-points) to 25 s (16 atoms, 100 k-points, spin-polarised, light settings) on 16 vCPUs, summing to 1.9 min.", "r²SCAN relaxation (8 atoms, 240 k-points, 6 steps): 13 s on 16 vCPUs (Intel Xeon).", "r²SCAN single point with band energies (8 atoms, 250 k-points, bands at 354 k-points): 10 s on 16 vCPUs (AMD EPYC).", "Together these used 40 vCPU-minutes."]}}